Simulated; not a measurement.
{"formula": "K3ZnNi2F9", "space_group": "P-3m1", "property": "band gap", "method": {"name": "HSE06, without phonons or spin–orbit coupling", "program": "dft", "known_error": "In our tests on 44 magnetic insulators of 3d metals, HSE06 missed the measured gap, mostly an edge of absorption, by 0.7 eV on average, and was usually too wide."}, "notes": ["Excitations within a partly filled d shell can absorb light far below this gap.", "The remaining notes are on the crystal's structure and ground state.", "r²SCAN+U can choose the wrong magnetic order, or give one to a crystal that really has none."], "caution": "The crystal's structure or ground state is in some doubt; see the notes after the results.", "structure": {"cell": {"a": 5.691, "c": 6.97}, "sites": [["K", "1a", 0, 0, 0], ["K", "2d", "1/3", "2/3", 0.3319], ["Zn", "1b", 0, 0, 0.5], ["Ni", "2d", "1/3", "2/3", 0.8337], ["F", "3e", 0.5, 0, 0], ["F", "6i", 0.1674, 0.8326, 0.6675]], "relaxed_in": "r²SCAN+U (U = 2.4 eV on Ni)", "starting_structure": "a calculated one from the Alexandria database"}, "values": {"band_gap_eV": 6.33, "gap_type": "direct", "valence_top_at": "L", "conduction_bottom_at": "L", "least_direct_gap_eV": 6.33, "sizes_of_the_largest_moments_within_atomic_spheres_μB": {"Ni": 1.75}}, "ground_state": {"method": "r²SCAN+U", "program": "dft", "energy_above_hull_meV_per_atom": 2, "band_gap_eV": 5.17, "magnetic_order": "antiferromagnetic"}, "notes_on_the_results": {"notes": ["The remaining notes are on the crystal's structure and ground state.", "In rougher runs, whose k-points may differ, another magnetic order lies only 1.3 meV per Ni above the one that is given, and has a gap in r²SCAN+U that is about 0.4 eV narrower."]}, "run_times": {"this_property": ["HSE06 single point with band energies (15 atoms, 36 k-points, bands at 3 k-points, spin-polarised): 2.1 min on 16 vCPUs (Intel Xeon)."]}}